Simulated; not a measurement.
{"formula": "Ba3Fe3N5", "space_group": "P-1", "property": "orbital make-up of the electronic states", "method": {"name": "r²SCAN, with Löwdin's projections of the states", "program": "our DFT code", "known_error": "In our tests on 61 crystals, our DFT code and VASP agreed within 0.05 eV on a centre and 1 point on a share nine times in ten, but another choice of orbitals often changes a share by 10 to 60% of itself, and typically moves a centre by 0.1 eV, or by 0.3 for an early metal's d and 0.7 for a metal's p."}, "notes": ["Our DFT code projects the states on free atoms' orbitals, made orthogonal by Löwdin's method, and our own script averages over energy, so counts and shares are approximate.", "A shell's centre is the mean energy of the middle 80% of its filled states, over all its element's atoms, and its marks are the means around their 10% and 90% points. Its count includes its share of the bonds, so a formally empty shell has one too.", "What a shell has below the lowest energy that is counted, as in the 2s bands of N, O and F, is left out, so its count can be short.", "Energies are from the Fermi level, and states are counted down to −12 eV, or −17 for Ba 5p. A shell may have gaps between its marks, so its centre is a mean and needn't be a level. Weight in a distant band can pull a mark far out, and the centre too.", "Densities of states are of both spins, and are converged to about 5%, except beside narrow peaks and in dips. Those at the Fermi level are averaged over about 0.1 eV, so beside a steep edge they take in its tail.", "The rest of the states lies in shells that aren't named, such as most elements' outer s, or in no orbital, as between the atoms. Most metals' empty p shells aren't projected on, so their neighbours' counts and shares take in part of that weight.", "The empty d shell of Ba is projected on for the shares, and not for the counts.", "The d shell of Ba is wide enough to take in part of the neighbours' states, so its weight at the Fermi level can be too high.", "These states are calculated without spin–orbit coupling, which would split Ba 5p.", "The remaining notes are on the crystal's structure and ground state.", "r²SCAN can give a metal moments that are too large, or that the real one lacks, and can choose the wrong order."], "caution": "The crystal's structure or ground state is in some doubt; see the notes after the results.", "values": {"filled_shells": {"Ba 5p": {"electrons_per_atom": 5.9, "centre_eV": -13.18, "lower_mark_eV": -14.7, "upper_mark_eV": -12.2}, "Fe 3d": {"electrons_per_atom": 6.2, "centre_eV": -3.27, "lower_mark_eV": -5.4, "upper_mark_eV": -0.7}, "N 2p": {"electrons_per_atom": 4.4, "centre_eV": -3.41, "lower_mark_eV": -5.4, "upper_mark_eV": -1.0}}, "states_at_the_fermi_level_per_eV_per_atom": 0.19, "mean_states_per_eV_per_atom_in_ranges_from_the_fermi_level": {"−1.5 to 0 eV": 0.53, "−0.3 to 0 eV": 0.35, "0 to 0.3 eV": 0.28, "0 to 1.5 eV": 0.29}, "shares_at_the_fermi_level_percent": {"Fe 3d": 43, "N 2p": 41, "Ba 5d": 10, "the rest": 6}, "states_at_the_fermi_level_per_eV_per_atom_of_its_element": {"Ba 5d": 0.07, "Fe 3d": 0.31, "N 2p": 0.17}}, "structure": {"cell": {"a": 5.891, "b": 7.946, "c": 8.96, "alpha": 105.01, "beta": 105.19, "gamma": 102.65}, "sites": [["Ba", "2i", 0.172, 0.3673, 0.3836], ["Ba", "2i", 0.2118, 0.2268, 0.7368], ["Ba", "2i", 0.2627, 0.9256, 0.1191], ["Fe", "2i", 0.1819, 0.4829, 0.0901], ["Fe", "2i", 0.4004, 0.8367, 0.4866], ["Fe", "2i", 0.4125, 0.6727, 0.8289], ["N", "2i", 0.1758, 0.5722, 0.9127], ["N", "2i", 0.2506, 0.2544, 0.0605], ["N", "2i", 0.2708, 0.0207, 0.438], ["N", "2i", 0.3449, 0.6583, 0.2952], ["N", "2i", 0.3346, 0.7328, 0.6433]], "relaxed_in": "r²SCAN", "starting_structure": "a calculated one from the Materials Project"}, "ground_state": {"method": "r²SCAN", "program": "our DFT code", "energy_above_hull_meV_per_atom": 15, "magnetic_order": "antiferromagnetic"}, "notes_on_the_results": {"notes": ["Within 1.5 eV of the Fermi level the density of states, per eV and atom and averaged over about 0.1 eV, is highest (0.78) at +1.45 eV. Unaveraged, it is under 0.002, as in a gap or a very light band, from about +0.37 to +0.87 eV.", "The remaining notes are on the crystal's structure and ground state.", "The ground state's bands, in r²SCAN, touch or overlap only slightly, and that functional can close a real gap."]}, "run_times": {"this_property": ["Our DFT code, r²SCAN single point with density of states, 2 runs (44 atoms, 100 k-points, 432-point k-mesh for the density of states, spin-polarised): 11 to 12 min each on 16 vCPUs (AMD EPYC).", "Of these, the runs added for the analysis of the shells (methods run: r²SCAN) used 3.2 vCPU-hours.", "Of these, the runs added for the analysis of the Fermi level (methods run: r²SCAN) used 3.0 vCPU-hours.", "A calculation may also rest on runs that weren't added for it."]}}